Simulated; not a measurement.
{"formula": "Rb2CaMnF6", "space_group": "Fm-3m", "property": "Bader charges", "method": {"name": "r²SCAN+U (U = 1.7 eV on Mn), with Bader's analysis of the density", "program": "our DFT code", "known_error": "In our tests on over 100 crystals, our DFT code's and VASP's mean charges of an element differed by 0.01 e in the median, and by about 0.3 e at most, in perchlorates, where our DFT code's match a calculation with all the electrons."}, "notes": ["A Bader charge is not an oxidation state: in a salt it's usually smaller, and in an alloy it also counts how the atoms share the space.", "Our own script averages the atoms' charges, and gives any maximum of the density on a bond between two like atoms of a non-metal or metalloid to those atoms.", "The remaining notes are on the crystal's structure and ground state.", "In our tests on five chlorides and bromides, the gap in r²SCAN with a U was up to 1.5 eV too narrow. We have tested no fluoride, whose gap may be several eV too narrow.", "r²SCAN+U can choose the wrong magnetic order, or give one to a crystal that really has none."], "caution": "The crystal's structure or ground state is in some doubt; see the notes after the results.", "structure": {"cell": {"a": 8.684}, "sites": [["Rb", "8c", 0.25, 0.25, 0.25], ["Ca", "4a", 0, 0, 0], ["Mn", "4b", 0.5, 0.5, 0.5], ["F", "24e", 0.2564, 0, 0]], "relaxed_in": "r²SCAN+U (U = 1.7 eV on Mn)", "starting_structure": "a calculated one from the Alexandria database"}, "values": {"mean_charges_e": {"Rb": 0.9, "Ca": 1.66, "Mn": 1.64, "F": -0.85}, "mean_basin_volumes_Å3": {"Rb": 24.7, "Ca": 11.2, "Mn": 9.7, "F": 15.6}}, "ground_state": {"method": "r²SCAN+U", "program": "our DFT code", "energy_above_hull_meV_per_atom": 0, "magnetic_order": "ferromagnetic", "kind_of_order_is_decided_in_this_method": false}, "notes_on_the_results": {"notes": ["The remaining notes are on the crystal's structure and ground state.", "The magnetic order is undecided, since the lowest states are too close to rank with confidence.", "The gap depends on the order: in r²SCAN+U and on the same k-points, another state, with opposed spins and no net moment, has a gap that is 0.22 eV wider."]}, "run_times": {"this_property": ["Our DFT code, r²SCAN+U single point with Bader charges (10 atoms, 6×6×6 k-mesh, spin-polarised): 23 s on 4 vCPUs (Intel Xeon)."]}}